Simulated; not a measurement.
{"formula": "La2NiRu", "space_group": "P2_1/m", "property": "optical response and colour of a metal", "method": {"name": "r²SCAN", "program": "dft", "known_error": "In our tests on 21 metals, its reflectance near 633 nm missed the measured one by 4 percentage points in the median, but by 19 to 28 in copper, TiN and AuAl₂, and in an earlier test by 38 in VN."}, "notes": ["The spectrum is that of independent particles, without local fields or spin–orbit coupling. The free electrons' damping isn't calculated, but taken as 0.1 eV. The transitions between bands are smeared by 0.1 eV, and their lifetimes, which would smooth peaks and dips, are left out.", "A reflectance is a flat surface's at normal incidence, and the colour is that of its mirror reflection in daylight. They and ε are means over polarisations. The film is free-standing and has that mean ε, and the sunlight is AM1.5G. The sphere is far smaller than the wavelength, and a value for a range is a mean over photon energy.", "r²SCAN misplaces the f levels of La, so the transitions from or to them are unreliable.", "The lowest plasmon is taken as the first energy at which ε₁ rises through zero with an ε₂ under 2, or under 5 if that zero is sharp. The strongest peak of energy loss can lie far higher. Over 8 eV ε₁ often grazes zero, so the plasmon can be many eV wide, and another zero could have counted. Its energy hasn't been tested against measurement."], "values": {"unscreened_plasma_energy_of_free_electrons_eV": 2.44, "least_unscreened_plasma_energy_over_polarisations_eV": 1.74, "polarisation_of_plasmon_and_onset": "in the direction in which the crystal conducts best", "lowest_plasmon_eV": 10.88, "interband_onset_eV": null, "reflectance_percent": {"450 nm": 58, "550 nm": 61, "633 nm": 62, "650 nm": 62}, "permittivity_at_633_nm": {"ε1": -3.4, "ε2": 29}, "interband_ε2": {"0.5 eV": 56, "0.75 eV": 49, "1 eV": 41, "1.25 eV": 41, "1.5 eV": 39, "2 eV": 28, "3 eV": 17, "5 eV": 6.5}, "plasmonic_quality_−ε1/ε2_at_633_nm": 0.12, "colour_CIELAB": {"L*": 82, "a*": 0, "b*": 2, "C*": 2}, "sunlight_absorbed_by_an_opaque_piece_percent": 39, "daylight_through_a_10_nm_film_percent": 17, "width_of_hyperbolic_range_eV": 0.0, "absorption_of_a_small_sphere_in_water_um2_per_um3": {"400 to 700 nm": 12, "700 to 1350 nm": 3.2}, "mean_interband_ε2_from_800_to_2500_nm": 44}, "structure": {"cell": {"a": 6.152, "b": 4.003, "c": 7.926, "beta": 108.5}, "sites": [["La", "2e", 0.2225, 0.25, 0.4238], ["La", "2e", 0.2264, 0.25, 0.9374], ["Ni", "2e", 0.6395, 0.25, 0.2867], ["Ru", "2e", 0.6471, 0.25, 0.7827]], "relaxed_in": "r²SCAN", "starting_structure": "a calculated one from the Alexandria database"}, "ground_state": {"method": "r²SCAN", "program": "dft", "energy_above_hull_meV_per_atom": 44, "magnetic_order": "none"}, "notes_on_the_results": {"notes": ["The free electrons' plasma energy is 2.44 eV (3.2 along b, 2.2 at 7° from c and 1.7 nearly perpendicular to the bc plane). The plasmon is given for light polarised in the direction in which the crystal conducts best. That polarisation's ε₁ first rises through zero at 0.58 eV, but with an ε₂ of 62 that is too damped to count as a plasmon. The lowest zero that is sharp, or has little loss, is the plasmon at 10.88 eV.", "For light polarised in the direction in which the crystal conducts best, the ε₂ of the transitions between bands is already over 1 at 0.3 eV, the lowest energy that is looked at, so no onset is given. A clear window, in which it stays under 1 just above the plasmon, is looked for only where the plasmon lies under 5 eV.", "At 633 nm, by axis, ε is −11 + 29i along b, −7.6 + 31i along c and 8.0 + 26i perpendicular to the bc plane. Depending on the polarisation, the reflectance runs from 54 to 67%, a contrast of 12 points by the unrounded values.", "The absorption of a small sphere of it in water has no strong, clear peak between 0.5 and 5 eV, but rises to 82 μm² per μm³ by 5 eV. The sphere's plasmon needs ε₁ near −3.5 and a small ε₂.", "From 1.19 eV to 2.41 eV, ε₁ is negative for one polarisation and positive for another, and that is the widest of several such stretches. But to count as hyperbolic it has to be larger in size than ε₂ in both, and no such range is 0.05 eV wide. Within that stretch it comes nearest at 1.84 eV, where ε is −10 + 33i along b and 8.6 + 27i nearly perpendicular to the bc plane."]}, "run_times": {"this_property": ["r²SCAN single point with independent-particle optics (8 atoms, 336 k-points, 121 empty bands, k·p interpolation between the k-points): 32 min on 16 vCPUs (AMD EPYC)."]}}